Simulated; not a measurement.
{"series": "Exchange of hydroxide, oxide or water for H₃PO₄, to give M(V) with 2 × phosphate, at a net charge of −1", "what_changes": "the element M", "about": "These values are gathered from the members' own records, and the series may have further members that aren't given here. A pair of members is compared in the methods that have both. The methods disagree on it if two put it in opposite orders, each by more than any stated margin, and it's otherwise too close to tell if one is within that margin. Signs are counted likewise. A percentage is null where the mean size is within the margin. Agreement between methods doesn't show that they're right.", "quantities": [{"quantity": "log₁₀ K of exchange, with 12 outer waters", "methods_and_checks": ["Single points in def2-TZVPD and SMD water, with any CCSD(T) in a local approximation (DLPNO) and near its basis limit, on B3LYP-D4's structures and vibrations of the lowest forms that a learned potential proposed, at 25 °C. Any CCSD(T) has ωB97M-V's outer waters. All methods share their arrangements, which scatter by about 6 kJ/mol a solute, so small differences between members may be chance. We found too few measured constants of this sort to check it. As a rough guide, this is the check of our binding constants. Against 553 binding constants that were measured, or follow from measured constants, ωB97M-V's values with 12 outer waters were 2.5 powers of ten off on average (50% of their mean size), with a mean error of +1.8.", {"for": ["Ta"], "about": "The local approximation can err more for a metal's oxo ions than for other species. On seven such reactions it was within 0.04 eV of canonical CCSD(T) for four, and off by 1.0, 2.2 and 2.3 powers of ten for the rest, the last being for HMnO₄'s pKa with no outer waters, which it puts at −2.0 against the canonical −4.3 (about 50% off)."}], "members": [{"member": "As", "note": "[As(HPO₄)(OH)₄]⁻ + H₃PO₄ ⇌ [As(H₂PO₄)₂(OH)₄]⁻.", "ωB97M-V": -4.3, "PBE0-D3(BJ)": -5.5, "r²SCAN-D4": -5.0}, {"member": "Ta", "note": "[Ta(HPO₄)(OH)₄(H₂O)]⁻ + H₃PO₄ ⇌ [Ta(HPO₄)(H₂PO₄)(OH)₃]⁻ + 2 H₂O.", "ωB97M-V": 4.7, "PBE0-D3(BJ)": 4.6, "r²SCAN-D4": 3.7, "CCSD(T)": 5.7}], "agreement": {"margin": 0.5, "all methods": {"on_each_member's_sign": {"agree": 2, "disagree": 0}, "on_each_pair's_order": {"agree": 1, "disagree": 0}}, "PBE0-D3(BJ) against ωB97M-V": {"on_each_member's_sign": {"agree": 2, "disagree": 0}, "on_each_pair's_order": {"agree": 1, "disagree": 0}, "mean_difference": -0.65, "mean_absolute_difference_as_percent_of_the_mean_size": 14.4, "mean_absolute_difference_in_changes_between_members_as_percent_of_their_mean_size": 12.2}, "r²SCAN-D4 against ωB97M-V": {"on_each_member's_sign": {"agree": 2, "disagree": 0}, "on_each_pair's_order": {"agree": 1, "disagree": 0}, "mean_difference": -0.85, "mean_absolute_difference_as_percent_of_the_mean_size": 18.9, "mean_absolute_difference_in_changes_between_members_as_percent_of_their_mean_size": 3.3}}}, {"quantity": "log₁₀ K of exchange, with no outer waters", "methods_and_checks": ["Single points in def2-TZVPD and SMD water, with any CCSD(T) in a local approximation (DLPNO) and near its basis limit, on B3LYP-D4's structures and vibrations of the lowest forms that a learned potential proposed, at 25 °C. Each species' form was chosen by ωB97M-V, allowing for outer waters, and so needn't be its lowest without them, or in another method. We found too few measured constants of this sort to check it. As a rough guide, this is the check of our binding constants. Against 553 binding constants that were measured, or follow from measured constants, ωB97M-V's values with no outer waters were 9.3 powers of ten off on average (185% of their mean size), with a mean error of +9.3.", {"for": ["Ta"], "about": "The local approximation can err more for a metal's oxo ions than for other species. On seven such reactions it was within 0.04 eV of canonical CCSD(T) for four, and off by 1.0, 2.2 and 2.3 powers of ten for the rest, the last being for HMnO₄'s pKa with no outer waters, which it puts at −2.0 against the canonical −4.3 (about 50% off)."}], "members": [{"member": "As", "note": "[As(HPO₄)(OH)₄]⁻ + H₃PO₄ ⇌ [As(H₂PO₄)₂(OH)₄]⁻.", "ωB97M-V": 0.9, "PBE0-D3(BJ)": 1.1, "r²SCAN-D4": 2.1, "LC-ωPBE-D3(BJ)": 1.0}, {"member": "Ta", "note": "[Ta(HPO₄)(OH)₄(H₂O)]⁻ + H₃PO₄ ⇌ [Ta(HPO₄)(H₂PO₄)(OH)₃]⁻ + 2 H₂O.", "ωB97M-V": 8.6, "PBE0-D3(BJ)": 8.6, "r²SCAN-D4": 7.5, "LC-ωPBE-D3(BJ)": 9.5, "CCSD(T)": 9.6}], "agreement": {"margin": 0.5, "all methods": {"on_each_member's_sign": {"agree": 2, "disagree": 0}, "on_each_pair's_order": {"agree": 1, "disagree": 0}}, "PBE0-D3(BJ) against ωB97M-V": {"on_each_member's_sign": {"agree": 2, "disagree": 0}, "on_each_pair's_order": {"agree": 1, "disagree": 0}, "mean_difference": 0.1, "mean_absolute_difference_as_percent_of_the_mean_size": 2.1, "mean_absolute_difference_in_changes_between_members_as_percent_of_their_mean_size": 2.6}, "r²SCAN-D4 against ωB97M-V": {"on_each_member's_sign": {"agree": 2, "disagree": 0}, "on_each_pair's_order": {"agree": 1, "disagree": 0}, "mean_difference": 0.05, "mean_absolute_difference_as_percent_of_the_mean_size": 24.2, "mean_absolute_difference_in_changes_between_members_as_percent_of_their_mean_size": 29.9}, "LC-ωPBE-D3(BJ) against ωB97M-V": {"on_each_member's_sign": {"agree": 2, "disagree": 0}, "on_each_pair's_order": {"agree": 1, "disagree": 0}, "mean_difference": 0.5, "mean_absolute_difference_as_percent_of_the_mean_size": 10.5, "mean_absolute_difference_in_changes_between_members_as_percent_of_their_mean_size": 10.4}}}, {"quantity": "the product's shortest bond from the centre to that ligand, in Å", "methods_and_checks": ["B3LYP-D4 in C-PCM water, with no outer waters. Each species' form was chosen by ωB97M-V, allowing for outer waters, and so needn't be its lowest without them, or in another method."], "members": [{"member": "As", "note": "In [As(H₂PO₄)₂(OH)₄]⁻.", "B3LYP-D4": 1.87}, {"member": "Ta", "note": "In [Ta(HPO₄)(H₂PO₄)(OH)₃]⁻.", "B3LYP-D4": 2.096}]}]}